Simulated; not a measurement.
{"formula": "HfNi4Ga3", "space_group": "P4/mmm", "property": "plasma frequency and Fermi velocity", "method": {"name": "r²SCAN", "program": "The DFT code and BoltzTraP2 26.3.1", "known_error": "In our tests on 28 metals, its plasma frequencies missed the measured ones by 13% in the median and were mostly too high, most of all in the magnets Fe and FeSn, at 1.7 and 2.6 times the measured."}, "notes": ["BoltzTraP2 interpolated the bands from 189 irreducible k-points. The sums over the Fermi surface are at 300 K, without spin–orbit coupling. The plasma frequency is Drude's, unscreened. All electrons are taken to have one mean free path λ, which isn't calculated. Correlations that make electrons heavier are left out."], "values": {"plasma_frequency_eV": 5.01, "rms_fermi_velocity_1e5_m_per_s": 5.15, "resistivity_times_mean_free_path_1e-16_ohm_m2": 10.4, "lowest_plasma_frequency_eV": 4.92, "highest_plasma_frequency_eV": 5.18, "resistivity_times_mean_free_path_along_best_axis_1e-16_ohm_m2": 9.76, "resistivity_times_mean_free_path_along_worst_axis_1e-16_ohm_m2": 10.7}, "structure": {"cell": {"a": 4.154, "c": 5.973}, "sites": [["Hf", "1a", 0, 0, 0], ["Ni", "4i", 0, 0.5, 0.2673], ["Ga", "1b", 0, 0, 0.5], ["Ga", "1c", 0.5, 0.5, 0], ["Ga", "1d", 0.5, 0.5, 0.5]], "relaxed_in": "r²SCAN", "starting_structure": "a calculated one from the Alexandria database"}, "ground_state": {"method": "r²SCAN", "program": "dft", "energy_above_hull_meV_per_atom": 77, "magnetic_order": "none"}, "notes_on_the_results": {"notes": ["The plasma frequency is 4.92 eV in the ab plane and 5.18 along c, with a root mean square of 5.01. On their own k-mesh, these sums have 0.47 states per eV and atom at the Fermi level.", "The resistivity times λ is 10.7 × 10⁻¹⁶ Ω m² in the ab plane and 9.76 along c, with a harmonic mean of 10.4."]}, "run_times": {"this_property": ["r²SCAN single point with band energies, 2 runs (8 atoms, 490 k-points): 18 s (bands at 84 k-points) and 23 s (bands at 189 k-points) on 4 vCPUs (AMD EPYC).", "r²SCAN single point with band energies (8 atoms, 490 k-points, bands at 320 k-points): 14 s on 16 vCPUs (AMD EPYC).", "BoltzTraP2, band interpolation and Boltzmann transport, 2 runs (8 atoms, 6 bands): 5 s (84 irreducible k-points) and 5 s (189 irreducible k-points) on 4 vCPUs (AMD EPYC).", "Together these used 7.1 vCPU-minutes."]}}